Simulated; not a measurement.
{"formula": "KNiPO4·H2O", "space_group": "Pmn2_1", "property": "electronic permittivity and Born charges", "method": {"name": "HSE06 perturbation theory, with the ions held, on the structure from r²SCAN+U (U = 2.4 eV on Ni), in its magnetic order and averaged over that order's domains", "program": "dft", "known_error": "In our tests of HSE06 on 15 magnetic insulators, beside four in which it gave no value or didn't finish, the electronic permittivity was typically 6% from the measured one, and no crystal's mean error was much over 10%, except in two compounds of Eu, whose values were 20 and 51% too high, but no tested crystal was molecular or hydrogen-bonded."}, "notes": ["The indices and the reflectance, at normal incidence, hold well below the gap and above the vibrations, and the polarisability is by Clausius and Mossotti's relation. A single permittivity is a mean over directions, and the single index and the reflectance follow from the mean electronic permittivity. The principal indices are listed lowest first, and the birefringence is their spread.", "Tensors have x along a and y in the plane of a and b, and a Born tensor is that of the atom at its site's listed position, with a row for each direction of the field. An element's sites are numbered in the structure's order.", "The structure's stability wasn't tested in HSE06.", "The remaining notes are on the crystal's structure and ground state.", "In our tests on oxides of divalent Mn or Ni, the gap in r²SCAN with a U was mostly too narrow, by up to 1.8 eV.", "r²SCAN+U can choose the wrong magnetic order, or give one to a crystal that really has none."], "caution": "The crystal's structure or ground state is in some doubt; see the notes after the results.", "structure": {"cell": {"a": 5.544, "b": 8.208, "c": 4.723}, "sites": [["K", "2a", 0, 0.0459, 0], ["Ni", "2a", 0, 0.4837, 0.1341], ["H", "4b", 0.1403, 0.308, 0.5515], ["P", "2a", 0, 0.7104, 0.5596], ["O", "2a", 0, 0.2911, 0.4296], ["O", "2a", 0, 0.6814, 0.8792], ["O", "2a", 0, 0.8916, 0.4966], ["O", "4b", 0.2221, 0.6243, 0.4155]], "relaxed_in": "r²SCAN+U (U = 2.4 eV on Ni)", "starting_structure": "a calculated one from the Materials Project"}, "values": {"electronic_permittivity": 2.64, "refractive_index": 1.63, "principal_refractive_indices": [1.596, 1.629, 1.653], "birefringence": 0.057, "reflectance_below_the_gap": 0.057, "electronic_polarisability_Å3_per_formula_unit": 9.08, "electronic_permittivity_tensor": [[2.66, 0, 0], [0, 2.55, 0], [0, 0, 2.73]], "born_charges_e": [{"site": "K", "mean": 1.24, "tensor": [[1.14, 0, 0], [0, 1.41, 0.03], [0, 0.04, 1.16]]}, {"site": "Ni", "mean": 2.02, "tensor": [[2.09, 0, 0], [0, 1.71, 0.07], [0, 0.04, 2.26]]}, {"site": "H", "mean": 0.6, "tensor": [[0.75, 0.06, 0.19], [0.04, 0.36, 0.04], [0.15, 0.09, 0.68]]}, {"site": "P", "mean": 3.37, "tensor": [[3.19, 0, 0], [0, 3.37, 0.02], [0, 0.22, 3.54]]}, {"site": "O1", "mean": -1.09, "tensor": [[-1.18, 0, 0], [0, -0.97, 0.16], [0, 0.14, -1.12]]}, {"site": "O2", "mean": -1.66, "tensor": [[-1.2, 0, 0], [0, -1.27, 0.4], [0, 0.43, -2.5]]}, {"site": "O3", "mean": -1.62, "tensor": [[-1.24, 0, 0], [0, -2.28, 0.22], [0, 0.16, -1.33]]}, {"site": "O4", "mean": -1.73, "tensor": [[-2.15, 0.42, 0.16], [0.34, -1.34, -0.23], [0.1, -0.28, -1.69]]}]}, "ground_state": {"method": "r²SCAN+U", "program": "dft", "energy_above_hull_meV_per_atom": 0, "magnetic_order": "antiferromagnetic"}, "notes_on_the_results": {"notes": ["The remaining notes are on the crystal's structure and ground state.", "In a separate calculation of its elastic constants at 0 K, a strain lowered the structure's energy, so it came out mechanically unstable. These values are for it undistorted."]}, "run_times": {"this_property": ["HSE06 single point (40 atoms, 9 k-points, spin-polarised): 47 s on 16 vCPUs (AMD EPYC).", "HSE06 DFPT permittivity and Born charges with their ground state (40 atoms, 9 k-points, further k-points of its own for the field's response, spin-polarised): 3.0 min on 32 vCPUs (AMD EPYC).", "Together these used 1.8 vCPU-hours."]}}